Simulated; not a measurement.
{"material": "amorphous Si₆₀Mg₄₀ oxide", "nominal_atomic_percent": {"Mg": 15.38, "O": 61.54, "Si": 23.08}, "how_its_cells_were_made": "The learned potential PET-MAD-S 1.6 cooled 6 melts of about 100 atoms (starting temperature 3600 to 4300 K) at 80 to 94 K/ps, with its pressure corrected to DFT's, to 45% of their starting temperature, and then to 300 K in a few ps. VASP, in r²SCAN+rVV10 without spin, then relaxed each glass's atoms and volume at 0 K. Springs kept the hot anions from pairing. So fast a quench leaves more disorder than a real glass has, and the composition may really crystallise or unmix.", "cell": "Number 2 of 6. One cell's values scatter about the glass's.", "atoms_in_the_cell": {"Mg": 16, "O": 62, "Si": 23}, "structure": {"method": "A learned potential's quench, last relaxed in r²SCAN+rVV10 by our DFT code.", "cubic_cell_side_angstrom": 10.735, "positions_angstrom": {"Mg": [[4.38, 3.07, 0.49], [10.67, 5.51, 4.86], [7.64, 6.9, 8.58], [9.71, 0.96, 4.89], [5.47, 3.55, 3.99], [3.65, 1.62, 2.86], [10.02, 2.06, 7.81], [1.3, 6.93, 1.74], [6.51, 7.28, 3.2], [4.19, 5.62, 1.79], [2.11, 3.86, 7.79], [0.02, 8.1, 9.54], [7.4, 2.67, 9.82], [7.78, 5.51, 5.81], [9.9, 4.66, 10.59], [3.94, 9.02, 2.66]], "O": [[5.33, 2.43, 2.24], [1.37, 2.06, 7.63], [7.32, 7.27, 4.98], [0.21, 8.33, 0.7], [10.29, 9.54, 3.0], [0.96, 9.24, 5.15], [9.67, 5.74, 6.6], [6.89, 8.24, 7.45], [7.95, 4.56, 10.34], [8.67, 1.24, 9.2], [10.38, 1.84, 3.32], [7.64, 5.77, 1.97], [3.92, 6.12, 8.36], [9.6, 4.05, 1.87], [3.24, 7.1, 1.02], [9.28, 10.35, 0.63], [6.61, 3.96, 5.57], [2.3, 7.89, 9.39], [3.06, 4.15, 1.49], [7.09, 0.58, 3.1], [3.93, 1.34, 8.0], [2.4, 10.36, 7.02], [4.62, 7.81, 4.0], [3.43, 3.1, 4.19], [6.49, 2.2, 7.57], [10.23, 3.99, 8.61], [7.44, 3.24, 3.03], [10.24, 0.36, 6.8], [0.34, 8.72, 7.58], [5.5, 5.05, 0.53], [6.51, 9.75, 5.17], [0.96, 4.1, 3.4], [2.89, 5.72, 3.91], [5.95, 1.61, 5.1], [8.89, 5.05, 4.22], [4.37, 3.82, 7.5], [5.36, 5.49, 3.43], [4.6, 5.89, 5.94], [9.64, 6.51, 9.11], [7.15, 7.1, 10.51], [7.04, 9.8, 10.25], [7.53, 1.77, 0.76], [4.51, 10.72, 3.57], [1.99, 0.31, 9.51], [8.86, 9.11, 6.09], [3.26, 1.42, 0.96], [0.27, 7.02, 3.65], [4.91, 8.26, 9.97], [5.45, 2.68, 9.73], [2.55, 7.73, 6.74], [9.23, 9.5, 8.88], [8.59, 2.15, 5.99], [0.91, 5.42, 0.44], [1.01, 0.1, 1.21], [3.22, 9.61, 0.57], [1.61, 4.44, 5.82], [2.51, 3.7, 9.74], [5.92, 8.44, 1.68], [1.26, 5.85, 8.08], [6.56, 5.49, 7.76], [2.04, 8.64, 2.84], [0.82, 2.89, 0.99]], "Si": [[5.02, 5.34, 7.39], [1.86, 4.08, 0.41], [4.33, 6.32, 4.43], [3.43, 8.17, 10.59], [5.96, 0.2, 4.24], [6.99, 5.55, 0.43], [5.02, 2.48, 8.22], [7.02, 2.48, 6.04], [9.73, 9.69, 7.31], [1.63, 9.05, 6.58], [2.54, 6.87, 8.11], [0.71, 8.56, 3.71], [2.37, 0.89, 8.04], [2.3, 4.22, 4.38], [8.47, 10.57, 9.99], [2.36, 0.27, 0.35], [6.89, 1.92, 2.16], [0.09, 3.06, 2.44], [8.38, 4.54, 2.83], [6.27, 8.5, 0.12], [7.3, 8.55, 5.96], [10.34, 5.5, 8.02], [10.56, 9.76, 1.39]]}}, "density": {"method": "The volume that VASP's r²SCAN+rVV10 gave after the learned potential's quench.", "known_error": "It was 4% from the measured density (root mean square) in 45 oxide glasses and dense films.", "g_per_cm3": 2.72}, "thermal_conductivity": {"method": "Calculated by the harmonic theory of Allen and Feldman, in r²SCAN+rVV10 without spin, by our plane-wave PAW DFT code. That relaxed the cell's atoms again at its volume, to 0.003 eV/Å, and found its force constants by perturbation theory, at 500 eV and Γ. They were interpolated to 4×4×4 wavevectors, with the long-ranged forces of the Born charges. A mode's diffusivity sums its couplings to the others by the heat flux, and we gave that sum's delta function a Gaussian's standard deviation of 1.4 meV, which is four spacings of the lower half of the modes. The modes have Bose–Einstein statistics, and the structure is frozen at every temperature. Anharmonicity, the long free paths of sound waves, any electrons' heat and a film's interfaces are left out.", "known_error": "It usually reads low, and it failed its check on films. For about 55 bulk oxide glasses at room temperature, it gave a median 0.8 of the measured value, and 0.65 to 1.1 for eight in ten. About a quarter of those were measured as diffusivities, which we multiplied by our own heat capacities. For 19 oxide and nitride films the median was 0.8 too, but that range was 0.5 to 1.6, and it predicted the changes between one laboratory's films no better than assuming none. In–Zn and In–Ga–Zn oxides read 0.45 to 0.75, and no oxide of Hf or Zr could be checked. Other temperatures are nearly unchecked, and the cold values can be much lower still, as Si₃N₄'s was at 100 K.", "at_300_k_w_per_m_k": 1.1, "along_x_y_and_z_at_300_k_w_per_m_k": [1.06, 1.03, 1.2], "by_temperature_w_per_m_k": {"100 K": 0.519, "150 K": 0.75, "200 K": 0.908, "250 K": 1.02, "300 K": 1.1, "400 K": 1.2, "500 K": 1.26, "600 K": 1.3}}, "dielectric_response": {"method": "Perturbation theory in r²SCAN+rVV10 by our DFT code, on a shifted 2×2×2 mesh, with the ions' part from the harmonic modes at Γ. One soft mode can dominate that part in a cell.", "known_error": "These weren't themselves checked against measurements. In 356 oxide cells both constants were a median 2% above those of a method in VASP, whose static constant erred by about 25% against measured oxides. That one was 1.6 to 1.8 times too high for five of nine films with much La or Zr, and only 0.4 to 0.6 of the four highest measured constants, those of Nb₂O₅, SrTa₂O₆, LaLuO₃ and a bismuth borate.", "electronic_dielectric_constant": 2.5, "static_dielectric_constant": 6.47, "mean_born_charges_e": {"Mg": 2.05, "O": -1.69, "Si": 3.13}}, "run_times": ["r²SCAN+rVV10 relaxation, perturbation theory with a field and Allen–Feldman sums in our DFT code (101 atoms): 560 s on 16 vCPUs (AMD EPYC)."]}